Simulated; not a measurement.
{"formula": "TiS2", "space_group": "P-3m1", "property": "point defect", "of": {"defect": "Ti vacancy"}, "method": {"name": "HSE06 supercell at one k-point, with the atoms held where r²SCAN+rVV10 left them after a search in PBEsol, and corrected for its size", "program": "VASP 6.6.1, with our DFT code for the band gap and the permittivities, and pydefect 0.10.1 for the correction", "known_error": "This sort of defect wasn't checked systematically, but donors' levels deeper than 0.1 eV were 0.3 eV from measured ones on average, and anion vacancies' 0.5 eV."}, "notes": ["Charges from +2 to −4 were calculated, in a supercell of 54 atoms whose images lie 10.2 Å apart. There, at one mean-value k-point, away from Γ, VASP relaxed 38 defect structures with PBEsol, and then, with r²SCAN+rVV10, the best at each charge that the defect held. A relaxation stops, often at its first step in the second functional, once it is predicted to gain under 4 meV more in the first or 8 meV in the second, and that gain is counted. One that runs out of steps may have up to 50 meV left. The size correction (after Kumagai and Oba) uses a static permittivity of 9 to 163 by axis.", "VASP then ran HSE06 on six of the defect's structures and on the perfect cell, with the atoms held. Those are the states that were stable in r²SCAN or might become so, and the hybrid hasn't tested any other charge. The valence-band top is the perfect cell's highest level, moved by r²SCAN's step from its k-point to the true top, and the gap of 0.6 eV is HSE06's by our DFT code."], "caution": "Some of these results are doubtful; see the notes after them.", "structure": {"cell": {"a": 3.411, "c": 5.74}, "sites": [["Ti", "1a", 0, 0, 0], ["S", "2d", "1/3", "2/3", 0.2448]], "relaxed_in": "r²SCAN+rVV10", "starting_structure": "a measured one from the Crystallography Open Database"}, "values": {}, "ground_state": {"method": "r²SCAN+rVV10", "program": "our DFT code", "energy_above_hull_meV_per_atom": 0, "magnetic_order": "none"}, "notes_on_the_results": {"notes": ["Its levels in HSE06 aren't settled, since not every run finished soundly.", "Counting from the valence-band top, the study from r²SCAN+rVV10's energies, in the same gap, has no level in the gap.", "These further numbers aren't settled. By HSE06's own states, at +2, 0, −1, −2 and −3, (+2/0) lies 0.07 eV above the valence-band top.", "The remaining notes are on the crystal's structure and ground state.", "In r²SCAN+rVV10, a gap as narrow as this crystal's is often half the real one, or less."]}, "run_times": {"this_property": ["Our DFT code, r²SCAN single point, 2 runs (3 atoms): 4 s (196 k-points) and 5 s (847 k-points) on 4 vCPUs (AMD EPYC).", "Our DFT code, r²SCAN single point with band energies, 4 runs (3 atoms): from 4 s (450 k-points, bands at 6 k-points) to 6 s (450 k-points, bands at 232 k-points) on 4 vCPUs (AMD EPYC), summing to 20 s.", "Our DFT code, HSE06 single point with band energies (3 atoms, 288 k-points, bands at 3 k-points): 19 s on 16 vCPUs (AMD EPYC).", "Our DFT code, HSE06 single point (3 atoms, 288 k-points): 8 s on 16 vCPUs (AMD EPYC).", "Our DFT code, r²SCAN DFPT Γ-point phonons, permittivity and Born charges with their ground state (3 atoms, 847 k-points, 1,372-point k-mesh for the density and further k-points of its own for the field's response): 27 s on 16 vCPUs (AMD EPYC).", "pydefect, finite-size charge corrections, 41 runs: 2 to 4 s each on 4 vCPUs, summing to 2.2 min.", "Its runs, timed or not, include those on the perfect crystal, and the semilocal search for the defect's structures."]}}